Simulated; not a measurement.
{"formula": "Gd2Sn2O7", "space_group": "Fd-3m", "property": "pair of antisites", "of": {"defect": "Gd and Sn on each other's sites", "charge": 0}, "method": {"name": "r²SCAN supercell, relaxed in a fixed cell", "program": "dft", "known_error": "It wasn't checked against measurement; in seven tests a larger cell changed it by up to 0.34 eV, and may change it by more where the two atoms aren't neighbours or leave their sites."}, "notes": ["Two nearby atoms of unlike elements, from among Gd and Sn, were exchanged in an antiferromagnetic supercell of 88 atoms that repeats every 10.5 Å, and all atoms were relaxed in the fixed cell.", "Only the neutral defect was calculated, though in a crystal with a gap a charged one may cost less.", "The values leave out spin–orbit coupling.", "The remaining notes are on the crystal's structure and ground state.", "The gap in r²SCAN is typically 20 to 30% too narrow, by our tests.", "r²SCAN can choose the wrong magnetic order, or give one to a crystal that really has none."], "values": {"energy_to_exchange_two_nearby_atoms_eV": 3.24}, "structure": {"origin_choice": 2, "cell": {"a": 10.478}, "sites": [["Gd", "16c", 0, 0, 0], ["Sn", "16d", 0.5, 0.5, 0.5], ["O", "8a", 0.125, 0.125, 0.125], ["O", "48f", 0.4144, 0.125, 0.125]], "relaxed_in": "r²SCAN", "starting_structure": "a calculated one from the Materials Project"}, "ground_state": {"method": "r²SCAN", "program": "dft", "energy_above_hull_meV_per_atom": 0, "magnetic_order": "antiferromagnetic"}, "notes_on_the_results": {"notes": ["The pair is Gd–Sn (3.70 Å), whose exchange takes 3.24 eV.", "The mean distance to the atoms that were nearest to each site goes from 2.46 to 2.41 Å with Sn on Gd's site (8 O, which end at 2.05 to 3.33 Å) and from 2.06 to 2.26 Å with Gd on Sn's site (6 O). The distances that shorten by 0.4 Å or more, to under 3.6 Å, are 1 O–Sn from 2.53 to 2.13 Å, 1 Gd–O from 3.97 to 3.24 Å, 1 O–O from 3.73 to 3.15 Å and 1 O–O from 3.73 to 3.27 Å.", "The exchanged atoms' moments: Gd +6.8 μB, against +6.9 on its own site. Each is counted in a sphere whose size follows the atom's shortest bond, so part of a change can come from that. The crystal's gap in r²SCAN is 3.61 eV, and the swap leaves no level deep in it, and no free electrons or holes. Its empty levels lie down to about 0.2 eV under the conduction band, and its filled levels lie up to about 0.3 eV above the valence band.", "A learned potential (PET-OMat) gave DFT its first guess. It also pushed the atoms around this pair to look for other minima, and the lowest that it reached in that way led DFT to the form that counts. Also relaxed: the same pair from its first guess, 0.13 eV higher."]}, "run_times": {"this_property": ["The learned potential PET-OMat, relaxations of a supercell with an antisite pair (88 atoms, 1 defect position): 66 s on 16 vCPUs (AMD EPYC).", "r²SCAN relaxation in a fixed cell, 3 runs (88 atoms, 4 k-points, spin-polarised): from 44 s (5 steps) to 1.9 min (9 steps) on 16 vCPUs (AMD EPYC), summing to 4.0 min.", "r²SCAN single point, 5 runs (spin-polarised): from 12 s (22 atoms, 108 k-points) to 3.9 min (88 atoms, 3×3×3 k-mesh) on 16 vCPUs (AMD EPYC), summing to 8.0 min.", "r²SCAN single point (22 atoms, 16 k-points, spin-polarised): 13 s on 4 vCPUs (AMD EPYC).", "Together these used 3.5 vCPU-hours.", "Its runs, timed or not, include those on the perfect crystal."]}}